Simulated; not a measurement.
{"formula": "InAs", "space_group": "F-43m", "property": "the optical frequencies, with the atoms that move in each", "method": {"name": "lattice dynamics at Γ, starting from the crystal as relaxed in PBE", "program": "our DFT code", "run_in": "PBE", "as_run": ["Our DFT code calculated the vibrations at Γ by perturbation theory in PBE, for the relaxed crystal."], "in_general": "The harmonic frequencies at the zone centre of the primitive cell are calculated in the ground state's own method and magnetic order, for a metal or an insulator. They leave out the longitudinal shift, anharmonicity and the rest of the zone, so they can't show that a crystal is stable. Against 15 or more crystals' measurements, r²SCAN's and HSE06's highest frequency was typically 2 or 3% off, more if soft. Our DFT code gives the force constants, or VASP the forces on displaced atoms, from which our own scripts take them. The scripts impose the crystal's symmetry and the acoustic sum rule, and find the modes."}, "notes": ["Our DFT code calculated the vibrations at Γ by perturbation theory in PBE, for the relaxed crystal."], "values": {"lowest_optical_vibration_at_Γ_in_cm⁻¹": 199, "highest_vibration_at_Γ_without_the_longitudinal_shift_in_cm⁻¹": 199}, "structure": {"cell": {"a": 6.186}, "sites": [["In", "4a", 0, 0, 0], ["As", "4c", 0.25, 0.25, 0.25]], "relaxed_in": "PBE", "starting_structure": "a measured one from the Crystallography Open Database"}, "notes_on_the_results": {"notes": ["Optical vibrations at Γ in cm⁻¹: 199 (×3). Its kinetic energy is 61% As and 39% In.", "Each element's frequency in cm⁻¹, if one of its atoms moved in every primitive cell, all in step, with the other atoms held, as a root mean square over sites and directions: In 125 and As 155. The root mean square of all the frequencies at Γ, with the three acoustic ones as zero, is 141 cm⁻¹."]}, "run_times": {"this_calculation": ["Our DFT code, PBE DFPT Γ-point phonons with their ground state (2 atoms, 15×15×15 k-mesh): 28 s on 4 vCPUs (Intel Xeon)."]}}